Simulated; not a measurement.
{"formula": "Ti5PtSb3", "space_group": "P6_3/mcm", "property": "electric field gradients and quadrupole couplings", "method": {"name": "r²SCAN", "program": "dft", "known_error": "These runs use's own PAW data, which differ from the ground state's."}, "notes": ["The gradients are for atoms at rest. Vzz is the tensor's principal value of largest size. A coupling is the size of eQVzz/h, for the isotope's tabulated quadrupole moment Q (Stone, IAEA, INDC(NDS)-0833, 2021). A site's number counts its element's sites in the structure's order.", "Spin–orbit coupling is left out, which can move the gradients at and beside Pt and Sb. In our tests it moved some heavy elements' by next to nothing, and Bi's in Bi₂Se₃ by over half.", "We haven't compared a gradient at Pt with measurement, so the known error doesn't cover it."], "caution": "Some of these results are doubtful; see the notes after them.", "structure": {"cell": {"a": 8.271, "c": 5.497}, "sites": [["Ti", "4d", "1/3", "2/3", 0], ["Ti", "6g", 0.2725, 0, 0.25], ["Pt", "2b", 0, 0, 0], ["Sb", "6g", 0.6145, 0, 0.25]], "relaxed_in": "r²SCAN", "starting_structure": "a guess, made by putting other elements into a known structure and scaling its cell"}, "values": {"sites": {"Ti1": {"Vzz_1e21_V_per_m2": -3.17, "asymmetry": 0.0, "isotope": "49Ti", "quadrupole_coupling_size_MHz": 18.9, "highest_NQR_line_MHz": 4.06}, "Ti2": {"Vzz_1e21_V_per_m2": -2.72, "asymmetry": 0.51, "isotope": "49Ti", "quadrupole_coupling_size_MHz": 16.2, "highest_NQR_line_MHz": 3.39}, "Pt": {"Vzz_1e21_V_per_m2": -14.0, "asymmetry": 0.0, "Vzz_axis": "along c (towards a neighbouring Pt)"}, "Sb": {"Vzz_1e21_V_per_m2": 4.84, "asymmetry": 0.41, "isotope": "121Sb", "quadrupole_coupling_size_MHz": 63.6, "highest_NQR_line_MHz": 18.5}}}, "ground_state": {"method": "r²SCAN", "program": "dft", "energy_above_hull_meV_per_atom": 12, "magnetic_order": "none"}, "notes_on_the_results": {"notes": ["By Löwdin's projections in the DFT code, Pt's d orbitals hold 8.94 electrons, and dxy + dx²−y² − (dxz + dyz)/2 − dz² is +0.15, with z along the axis of Vzz. These counts move charge from anions to cations, so they compare only between sites with like neighbours, and to about 0.03 electron. A positive imbalance makes Vzz more positive, but uneven p orbitals, which aren't counted, often outweigh it.", "The gradient at Pt is what is left of large parts that cancel.", "At Ti1, Ti2 and Sb, a coarser mesh of k-points may change the gradient by up to a quarter, or by 0.04 × 10²¹ V/m² where it is small."]}, "run_times": {"this_property": ["r²SCAN single point with electric field gradients (18 atoms, 768 k-points): 1.7 min on 4 vCPUs (Intel Xeon).", "r²SCAN single point with electric field gradients on a coarser k-mesh as a check (18 atoms, 324 k-points): 1.7 min on 4 vCPUs (Intel Xeon).", "r²SCAN single point (18 atoms, 324 k-points): 63 s on 4 vCPUs (Intel Xeon).", "Together these used 18 vCPU-minutes."]}}